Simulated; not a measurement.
{"formula": "Ba2TaO4", "space_group": "I4/mmm", "property": "Bader charges", "method": {"name": "r²SCAN+rVV10, with Bader's analysis of the density", "program": "our DFT code", "known_error": "In our tests on over 100 crystals, our DFT code's and VASP's mean charges of an element differed by 0.01 e in the median, and by about 0.3 e at most, in perchlorates, where our DFT code's match a calculation with all the electrons."}, "notes": ["A Bader charge is not an oxidation state: in a salt it's usually smaller, and in an alloy it also counts how the atoms share the space.", "Our own script averages the atoms' charges, and gives any maximum of the density on a bond between two like atoms of a non-metal or metalloid to those atoms.", "Electrons between the atoms, as in an electride, count as an atom's unless the density has a maximum there.", "The values leave out spin–orbit coupling."], "structure": {"cell": {"a": 3.98, "c": 18.932}, "sites": [["Ba", "4e", 0, 0, 0.3816], ["Ta", "2a", 0, 0, 0], ["O", "4c", 0, 0.5, 0], ["O", "4e", 0, 0, 0.1039]], "relaxed_in": "r²SCAN+rVV10", "starting_structure": "a calculated one from the Alexandria database"}, "values": {"mean_charges_e": {"Ba": 1.32, "Ta": 2.89, "O": -1.38}, "mean_basin_volumes_Å3": {"Ba": 40.2, "Ta": 8.9, "O": 15.1}}, "ground_state": {"method": "r²SCAN+rVV10", "program": "our DFT code", "energy_above_hull_meV_per_atom": 91, "magnetic_order": "none"}, "notes_on_the_results": {"notes": ["The remaining notes are on the crystal's structure and ground state.", "Another structure of this formula, one from Alexandria in space group I4/mmm too but 26% smaller in volume, lies 72 meV per atom below the crystal."]}, "run_times": {"this_property": ["Our DFT code, r²SCAN+rVV10 single point with Bader charges (7 atoms, 675 k-points): 22 s on 4 vCPUs (AMD EPYC)."]}}